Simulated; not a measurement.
{"formula": "ZnCO3", "space_group": "R-3c", "property": "point defect", "of": {"defect": "interstitial Cu"}, "method": {"name": "HSE06 supercell at one k-point, with the atoms held where r²SCAN left them after a search in PBEsol, and corrected for its size", "program": "VASP 6.6.1, with our DFT code for the band gap and the permittivities, and pydefect 0.10.1 for the correction", "known_error": "This sort of defect wasn't checked systematically, but donors' levels deeper than 0.1 eV were 0.3 eV from measured ones on average, and anion vacancies' 0.5 eV."}, "notes": ["Charges from +3 to −3 were calculated, in a supercell of 110 atoms whose images lie 10.3 Å apart. There, at one mean-value k-point, away from Γ, VASP relaxed 15 defect structures with PBEsol, and then, with r²SCAN, the best at each charge that the defect held. A relaxation stops, often at its first step in the second functional, once it is predicted to gain under 4 meV more in the first or 8 meV in the second, and that gain is counted. One that runs out of steps may have up to 50 meV left. The size correction (after Kumagai and Oba) uses a static permittivity of 8.9 to 10.1 by axis.", "The study in r²SCAN has these doubts. A charge more negative than −1 would be unusual for this defect, and isn't counted. Its last electrons may be trapped on the host's atoms beside it. Whether a charge more negative than −1 is stable isn't known, since that turns on an energy that this method can't give. The hybrid ran only on its structures, so a level beside a charge of −2 isn't settled here either.", "Each charge's spin was chosen at a k-point that splits degenerate levels, and in PBEsol unless another came close there, so a higher one may be the true one. Only its likeliest places were calculated, so a lower one may have been missed. Only the nearest neighbours are listed, so longer bonds may be left out.", "The remaining notes are on the crystal's structure and ground state.", "The gap in r²SCAN is typically 20 to 30% too narrow, by our tests."], "caution": "Some of these results are doubtful; see the notes after them.", "structure": {"cell": {"a": 4.65, "c": 14.959}, "sites": [["Zn", "6b", 0, 0, 0], ["C", "6a", 0, 0, 0.25], ["O", "18e", 0.2763, 0, 0.25]], "relaxed_in": "r²SCAN", "starting_structure": "a measured one from the Crystallography Open Database"}, "values": {"host_band_gap_eV": 5.83, "stable_charges": [2, 1, 0, -1], "further_charges_may_be_stable": true, "transition_levels": [{"charges": "+2/+1", "above_valence_band_eV": 1.08, "below_conduction_band_eV": 4.74}, {"charges": "+1/0", "above_valence_band_eV": 4.79, "below_conduction_band_eV": 1.03}, {"charges": "0/-1", "above_valence_band_eV": 4.91, "below_conduction_band_eV": 0.92}]}, "ground_state": {"method": "r²SCAN", "program": "our DFT code", "energy_above_hull_meV_per_atom": 0, "magnetic_order": "none"}, "notes_on_the_results": {"notes": ["VASP then ran HSE06 on seven of the defect's structures and on the perfect cell, with the atoms held. Those are the states that were stable in r²SCAN or might become so, with any other spin that lay lowest in PBEsol but that neither of the two could hold, and the hybrid hasn't tested any other charge. The valence-band top is the perfect cell's highest level, moved by r²SCAN's step from its k-point to the true top, and the gap of 5.8 eV is HSE06's by our DFT code.", "As the Fermi level rises through the gap, the defect's charge seems to go from +2 to +1, then 0, then −1, then −2. (+2/+1) lies 1.08 eV above the valence-band top and 4.74 eV below the conduction-band bottom. (+1/0) lies 4.79 eV above the valence-band top and 1.03 eV below the conduction-band bottom. (0/−1) lies 4.91 eV above the valence-band top and 0.92 eV below the conduction-band bottom. (−1/−2) isn't settled, and came out 5.82 eV above the valence-band top and 0.00 eV below the conduction-band bottom.", "Counting from the valence-band top, the study from r²SCAN's energies, in the same gap, has (+2/+1) at 1.20 eV; (+1/0) at 4.57 eV; (0/−1) at 4.71 eV; (−1/−2) at 5.76 eV. Not all of that study's levels are settled.", "At a charge of +1, it has 3 O at 1.89 Å and 1 Zn at 2.28 Å, and one Zn atom has moved 0.9 Å away from it. At a charge of 0, with one unpaired electron and 39% of the atoms' spin on one Zn, it has 3 O at 1.93 Å, 1 C at 2.19 Å and 1 Zn at 2.26 Å, and one Zn atom has moved 0.8 Å away from it. At a charge of +2, with one unpaired electron and 69% of the atoms' spin on one Cu, it has 3 O at 1.80 to 1.93 Å, and one Zn atom has moved 1.1 Å away from it. At a charge of −1, it has 1 C at 1.92 Å, 3 O at 1.92 Å and 1 Zn at 2.26 Å, and one Zn atom has moved 0.8 Å away from it. At a charge of −2, with one unpaired electron and 48% of the atoms' spin on one Cu, it has 1 C at 1.92 Å, 3 O at 2.00 Å and 1 Zn at 2.19 Å.", "Where Cu has a partly filled d or f shell, its levels are less sure, since its structures and spins come from semilocal functionals, and a hybrid too can misplace such a shell. That near the conduction-band bottom, and at so high a charge, (−1/−2) may not lie in the gap at all, given the error of the correction for the cell's size.", "The charge 0 is stable by only 0.06 eV, which is within this method's error, so it may not be stable at all. HSE06 often makes so wide a gap too narrow, by a few tenths of an eV or, in the widest, by over 2 eV, so levels may lie further from one edge or both than is given, and one just inside the true gap may be missed.", "The remaining notes are on the crystal's structure and ground state.", "Learned potentials relaxed some other structures of this formula and put them higher, and DFT didn't calculate them, so one may still be lower."]}, "run_times": {"this_property": ["Our DFT code, r²SCAN single point (10 atoms, 100 k-points): 6 s on 4 vCPUs (AMD EPYC).", "Our DFT code, HSE06 single point with band energies (10 atoms, 4×4×4 k-mesh, bands at 2 k-points): 12 s on 16 vCPUs (AMD EPYC).", "Our DFT code, r²SCAN single point with band energies (10 atoms, 200 k-points, bands at 4 k-points): 6 s on 4 vCPUs (AMD EPYC).", "Our DFT code, r²SCAN DFPT Γ-point phonons, permittivity and Born charges with their ground state (10 atoms, 100 k-points, further k-points of its own for the field's response): 12 s on 16 vCPUs (AMD EPYC).", "pydefect, finite-size charge corrections, 25 runs: 2 to 4 s each on 4 vCPUs, summing to 66 s.", "Its runs, timed or not, include those on the perfect crystal, and the semilocal search for the defect's structures."]}}